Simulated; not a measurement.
{"formula": "AgAl4", "space_group": "Immm", "property": "electric field gradients and quadrupole couplings", "method": {"name": "r²SCAN", "program": "dft", "known_error": "In our tests on 74 crystals, 83 quadrupole couplings of various elements lay typically 10% from the measured ones, and within 25% four times in five, though small ones can be far off."}, "notes": ["The gradients are for atoms at rest. Vzz is the tensor's principal value of largest size. A coupling is the size of eQVzz/h, for the isotope's tabulated quadrupole moment Q (Stone, IAEA, INDC(NDS)-0833, 2021). A site's number counts its element's sites in the structure's order."], "caution": "Some of these results are doubtful; see the notes after them.", "values": {"sites": {"Ag": {"Vzz_1e21_V_per_m2": -1.15, "asymmetry": 0.73}, "Al1": {"Vzz_1e21_V_per_m2": -0.4, "asymmetry": 0.63, "Vzz_axis": "along a (towards a neighbouring Al)", "isotope": "27Al", "quadrupole_coupling_size_MHz": 1.43, "highest_NQR_line_MHz": 0.402}, "Al2": {"Vzz_1e21_V_per_m2": 0.2, "asymmetry": 0.21, "Vzz_axis": "along b", "isotope": "27Al", "quadrupole_coupling_size_MHz": 0.706, "highest_NQR_line_MHz": 0.21}}}, "structure": {"cell": {"a": 2.823, "b": 4.059, "c": 14.217}, "sites": [["Ag", "2a", 0, 0, 0], ["Al", "4i", 0, 0, 0.2019], ["Al", "4i", 0, 0, 0.3981]], "relaxed_in": "r²SCAN", "starting_structure": "a calculated one from the Alexandria database"}, "ground_state": {"method": "r²SCAN", "program": "dft", "energy_above_hull_meV_per_atom": 48, "magnetic_order": "none"}, "notes_on_the_results": {"notes": ["At Al1, a coarser mesh of k-points changes the gradient by 12%.", "At Al2, a coarser mesh of k-points changes the gradient by 14%.", "By Löwdin's projections, Al1's p orbital along the axis of Vzz holds 0.70 electrons, and the two across it 0.69 each on average; Al2's p orbital along the axis of Vzz holds 0.78 electrons, and the two across it 0.74 each on average. These counts move charge from anions to cations, so they compare only between sites with like neighbours, and to about 0.03 electron. In our tests an imbalance of under 0.2 electron followed the gradient poorly.", "At Ag, a coarser mesh of k-points may change the gradient by up to a quarter, or by 0.04 × 10²¹ V/m² where it is small.", "The remaining notes are on the crystal's structure and ground state.", "Another structure of this formula, one from Alexandria in space group R-3m, lies 37 meV per atom below the crystal."]}, "run_times": {"this_property": ["r²SCAN single point with electric field gradients (5 atoms, 4,480 k-points): 4 s on 16 vCPUs (AMD EPYC).", "r²SCAN single point with electric field gradients (5 atoms, 2,592 k-points): 10 s on 4 vCPUs (AMD EPYC).", "r²SCAN single point (5 atoms, 1,200 k-points): 7 s on 4 vCPUs (AMD EPYC).", "Together these used 2.2 vCPU-minutes."]}}